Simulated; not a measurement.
{"formula": "Ca3Pd20Si6", "space_group": "Fm-3m", "property": "orbital make-up of the electronic states", "method": {"name": "r²SCAN, with Löwdin's projections of the states", "program": "our DFT code", "known_error": "In our tests on 61 crystals, our DFT code and VASP agreed within 0.05 eV on a centre and 1 point on a share nine times in ten, but another choice of orbitals often changes a share by 10 to 60% of itself, and typically moves a centre by 0.1 eV, or by 0.3 for an early metal's d and 0.7 for a metal's p."}, "notes": ["Our DFT code projects the states on free atoms' orbitals, made orthogonal by Löwdin's method, and our own script averages over energy, so counts and shares are approximate.", "A shell's centre is the mean energy of the middle 80% of its filled states, over all its element's atoms, and its marks are the means around their 10% and 90% points. Its count includes its share of the bonds, so a formally empty shell has one too.", "Energies are from the Fermi level, and states are counted down to −12 eV, or −17 for Si 3p. A shell may have gaps between its marks, so its centre is a mean and needn't be a level. Weight in a distant band can pull a mark far out, and the centre too.", "Densities of states are of both spins, and are converged to about 5%, except beside narrow peaks and in dips. Those at the Fermi level are averaged over about 0.1 eV, so beside a steep edge they take in its tail.", "The rest of the states lies in shells that aren't named, such as most elements' outer s, or in no orbital, as between the atoms. Most metals' empty p shells aren't projected on, so their neighbours' counts and shares take in part of that weight.", "The empty d shell of Ca is projected on for the shares, and not for the counts.", "The d shell of Ca is wide enough to take in part of the neighbours' states, so its weight at the Fermi level can be too high."], "structure": {"cell": {"a": 12.225}, "sites": [["Ca", "4a", 0, 0, 0], ["Ca", "8c", 0.25, 0.25, 0.25], ["Pd", "32f", 0.3848, 0.3848, 0.3848], ["Pd", "48h", 0, 0.1727, 0.1727], ["Si", "24e", 0.2675, 0, 0]], "relaxed_in": "r²SCAN", "starting_structure": "a calculated one from the Alexandria database"}, "values": {"filled_shells": {"Pd 4d": {"electrons_per_atom": 9.4, "centre_eV": -3.12, "lower_mark_eV": -5.1, "upper_mark_eV": -1.4}, "Si 3p": {"electrons_per_atom": 2.8, "centre_eV": -4.36, "lower_mark_eV": -6.2, "upper_mark_eV": -0.7}}, "states_at_the_fermi_level_per_eV_per_atom": 0.37, "mean_states_per_eV_per_atom_in_ranges_from_the_fermi_level": {"−1.5 to 0 eV": 0.7, "−0.3 to 0 eV": 0.34, "0 to 0.3 eV": 0.39, "0 to 1.5 eV": 0.27}, "shares_at_the_fermi_level_percent": {"Pd 4d": 43, "Si 3p": 27, "Ca 3d": 5, "the rest": 25}, "states_at_the_fermi_level_per_eV_per_atom_of_its_element": {"Ca 3d": 0.19, "Pd 4d": 0.23, "Si 3p": 0.47}}, "ground_state": {"method": "r²SCAN", "program": "our DFT code", "energy_above_hull_meV_per_atom": 0, "magnetic_order": "none"}, "notes_on_the_results": {"notes": ["Within 1.5 eV of the Fermi level the density of states, per eV and atom and averaged over about 0.1 eV, is highest (1.67) at −1.25 eV. Within 1.5 eV of the Fermi level it is lowest (0.18) at +0.75 eV."]}, "run_times": {"this_property": ["Our DFT code, r²SCAN single point with density of states, 2 runs (29 atoms, 5×5×5 k-mesh, 10×10×10 k-mesh for the density of states): 33 to 72 s each on 16 vCPUs.", "Of these, the runs added for the analysis of the shells (methods run: r²SCAN) used 19 vCPU-minutes.", "Of these, the runs added for the analysis of the Fermi level (methods run: r²SCAN) used 8.8 vCPU-minutes.", "A calculation may also rest on runs that weren't added for it."]}}